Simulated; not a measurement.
{"formula": "LiGaTe2", "space_group": "I-42d", "property": "the gap and the moments in HISS, a hybrid with two range separations", "method": {"name": "a middle-range hybrid, starting from the crystal as relaxed in r²SCAN+rVV10", "program": "dft", "run_in": "HISS", "in_general": "HISS has exact exchange only at middle range (Lucero et al., 2012). Spin–orbit coupling and zero-point motion are left out. Allowing for those, in our tests it usually beat HSE06 in main-group semiconductors above 1.5 eV (tetrahedral ones mostly within 0.3), copper and silver halides, and wide-gap ionic crystals, though there it stays too narrow. Narrower gaps were too wide, and transition-metal oxides' by up to 3 eV. The DFT code gives the levels and the moments, and our own scripts find the band edges among them.", "caveats": ["Spin–orbit coupling, which is left out, may narrow this gap. In our tests on 257 tellurides, pooled over methods from PBE and r²SCAN to hybrids and G₀W₀, it took 0.2 eV off the gap in the median, and up to 0.6.", "The authors of HISS fitted its three parameters partly to the band gaps of a small set of solids, and this crystal may have been among them."]}, "notes": ["The DFT code calculated the crystal as relaxed in r²SCAN+rVV10, with no atom moved, in HISS, which has exact exchange only at middle range, on PBE: at most 36%, where two electrons are 0.8 Å apart, and none where they meet or are far apart."], "structure": {"cell": {"a": 6.335, "c": 11.754}, "sites": [["Li", "4a", 0, 0, 0], ["Ga", "4b", 0, 0, 0.5], ["Te", "8d", 0.2654, 0.25, 0.125]], "relaxed_in": "r²SCAN+rVV10", "starting_structure": "a calculated one from the Materials Project"}, "values": {"band_gap_by_HISS_in_eV": 2.73, "excess_of_the_least_direct_gap_over_the_band_gap_by_HISS_in_eV": 0.24}, "notes_on_the_results": {"notes": ["Band gap (HISS): 2.73 eV, indirect, from Γ to the zone-boundary point k = (0, 0, 1). The least direct gap is 2.98 eV, at Γ. Spin–orbit coupling, which is left out, may narrow this gap. In our tests on 257 tellurides, pooled over methods from PBE and r²SCAN to hybrids and G₀W₀, it took 0.2 eV off the gap in the median, and up to 0.6. r²SCAN+rVV10's own gap is 2.02 eV, and its least direct gap is 2.23 eV. Here k is in the reciprocal axes of the conventional cell."]}, "run_times": {"this_calculation": ["HISS single point with band energies (8 atoms, 75 k-points, bands at 4 k-points): 1.8 min on 16 vCPUs (Intel Xeon)."]}}